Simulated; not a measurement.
{"formula": "CoNi2Pt", "space_group": "I-4m2", "property": "plasma frequency and Fermi velocity", "method": {"name": "r²SCAN", "program": "The DFT code and BoltzTraP2 26.3.1", "known_error": "In our tests on 28 metals, its plasma frequencies missed the measured ones by 13% in the median and were mostly too high, most of all in the magnets Fe and FeSn, at 1.7 and 2.6 times the measured."}, "notes": ["BoltzTraP2 interpolated the bands from 380 irreducible k-points. The sums over the Fermi surface are at 300 K, without spin–orbit coupling. The plasma frequency is Drude's, unscreened. All electrons are taken to have one mean free path λ, which isn't calculated. Correlations that make electrons heavier are left out.", "These are the figures of the magnetic order that is given, and can change much with that order.", "The remaining notes are on the crystal's structure and ground state.", "r²SCAN puts the magnetic metals Cr, Fe and Co too low in energy beside many of their compounds, so one that has been made can seem unstable, most of all where that element is among its competing phases.", "r²SCAN can give a metal moments that are too large, or that the real one lacks, and can choose the wrong order."], "structure": {"cell": {"a": 3.635, "c": 7.239}, "sites": [["Co", "2a", 0, 0, 0], ["Ni", "2b", 0, 0, 0.5], ["Ni", "2c", 0, 0.5, 0.25], ["Pt", "2d", 0, 0.5, 0.75]], "relaxed_in": "r²SCAN", "starting_structure": "a calculated one from the Alexandria database"}, "values": {"plasma_frequency_eV": 5.78, "rms_fermi_velocity_1e5_m_per_s": 3.88, "resistivity_times_mean_free_path_1e-16_ohm_m2": 7.76, "lowest_plasma_frequency_eV": 5.68, "highest_plasma_frequency_eV": 5.82, "resistivity_times_mean_free_path_along_best_axis_1e-16_ohm_m2": 7.53, "resistivity_times_mean_free_path_along_worst_axis_1e-16_ohm_m2": 8.26, "spin_polarisation_of_current_percent": 51}, "ground_state": {"method": "r²SCAN", "program": "dft", "energy_above_hull_meV_per_atom": 19, "magnetic_order": "ferromagnetic"}, "notes_on_the_results": {"notes": ["The plasma frequency is 5.82 eV in the ab plane and 5.68 along c, with a root mean square of 5.78.", "The resistivity times λ is 7.53 × 10⁻¹⁶ Ω m² in the ab plane and 8.26 along c, with a harmonic mean of 7.76.", "The mean plasma frequency is 5.02 eV for the majority spin and 2.85 eV for the minority spin, which add in squares. In these sums the two spins have 0.14 and 0.87 states per eV and atom, with root-mean-square velocities of 9.03 and 2.07 × 10⁵ m/s. With one relaxation time, the current's spin polarisation is 51%, in favour of the majority spin."]}, "run_times": {"this_property": ["r²SCAN single point with band energies, 3 runs (4 atoms, 4,500 k-points, spin-polarised): from 20 s (bands at 153 k-points) to 29 s (bands at 380 k-points) on 16 vCPUs (AMD EPYC), summing to 72 s.", "BoltzTraP2, band interpolation and Boltzmann transport, 2 runs (4 atoms, 10 bands): 19 s (153 irreducible k-points) and 24 s (380 irreducible k-points) on 4 vCPUs (Intel Xeon).", "Together these used 22 vCPU-minutes."]}}